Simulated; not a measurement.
{"what": "the Cl 2p and C 1s XPS lines at a defect", "defect": "a dangling bond on C, backed by three C (a C on a Si site of the top layer)", "passivant": "Cl", "place": "1.1 Å into the 4H-SiC from interface 1, the Si face, (0001), of 4H-SiC under SiO₂", "stack": "SiO₂ on the polar faces of 4H-SiC (model 4)", "series": ["XPS lines: one dangling bond's passivants (at H183, a dangling bond on C, backed by three C (a C on a Si site of the top layer)) in a stack of SiO₂ on the polar faces of 4H-SiC (model 4), by the passivant"], "model": "The clean cell has 280 atoms and is 11.1 × 11.1 Å in the plane. It repeats 15 Å of 4H-SiC and 11 Å of amorphous SiO₂, with no vacuum. In the plane the 4H-SiC has r²SCAN's lattice constant (a = 3.078 Å). The film is one small, fully bonded network of about 2.3 g/cm³, which stands in for the glass. Interface 1 has 11 Si–O bonds to the film, with one C adatom on a hollow between three Si (the H3 site) and one C atom on a Si site of the top plane. Interface 2 has six C–Si and three C–O bonds to the film. The cell is one of 48 networks that were annealed by switching bonds under a model of springs, with eight H atoms on chosen sorts of site. The learned potential PET-MAD relaxed the lowest, and r²SCAN chose among eight for a low energy, a clean gap, a small field in the channel and a usual density. The cell was aged until 47 anneals and pushes with PET-MAD proposed nothing that r²SCAN put 0.01 eV lower. r²SCAN then relaxed its atoms and its period. A real interface has many local structures, and this is only one.", "method": "XPS binding energies by ΔSCF in VASP 6.6.1, with plane waves to 420 eV and PAW potentials, in the screened hybrid HSE06, the meta-GGA r²SCAN and the GGA PBEsol, each self-consistent. A binding energy is the total energy with one core electron taken from one atom, less the ground state's, with the atoms held. The valence electrons relax about the hole. The hole is spherical and has no spin, and the other core electrons are frozen, so there are no multiplets, spin–orbit splittings, satellites or widths. The structures were relaxed beforehand in our DFT code's HSE06. The runs have the one k-point (¼, ¼, ¼). The electron leaves the cell, and the hole's periodic images are removed by this study's own solution of Komsa and Pasquarello's model, with the layers' calculated optical permittivities. That leaves a lone hole at its nearest interface, with the thick layer on each side going on for ever, and with any layer of under 8.5 Å between them as it is. No layer has free carriers. The defect has the lowest form that a search found near its site, from starts that were built by rule or proposed by learned potentials. It's named as it was built, and its bonds show what it became. Only a few of the added and near atoms have a hole. Most near ones were picked for a bond to an added atom or for the largest change of their potential in our DFT code, so they aren't typical. Each charge has the spin that a search for lower electronic states found in our DFT code, and keeps it with the hole. Of the charges that stayed at the defect, those given are up to three that HSE06 has lowest as the Fermi level crosses the gap of 4H-SiC, with the one at its top, and the neutral one of a bare O vacancy. None under −4 was tried, and those over +4 only for some impurities and added protons. The defect's own images are removed by that model too, with static permittivities, and its cell is lined up with the clean stack at the far atoms. The PAW files are C, Cl_GW, H, O and Si_GW. VASP's warning from BRMIX comes once, as a charged cell's run starts from neutral atoms' densities, and is harmless there. Where mixing didn't settle, a run went on by direct minimisation, and any error from FEXCP is that first try's.", "known_errors": "Against measurements, this study's HSE06 values (r²SCAN's at metals) were off on average by 0.32 eV (28.4%) in 55 shifts of atoms at interfaces or defects (with the right sign in 50 of the 51 of 0.3 eV or more), 0.33 eV (12.1%) in 16 shifts between layers (with the right sign in 16 of the 16 of 0.3 eV or more) and 0.42 eV (42% of a typical shift of 1 eV) in 38 lines counted from another element's or from a metal's Fermi level. Our marks are 25% with nine right signs in ten for each of the first two groups, and 0.5 eV for the third. By those, the first misses. Without GeO₂'s values, whose miss led us to change Ge's PAW file, the first group was 0.29 eV (26.6%) off, and the first misses. 49 more measured values have no calculated one. A measured peak's assignment to a bonding is itself often inferred, and some were measured on another shell, as Ga's and Ge's 3d. As a test of the frozen core, HSE06's shifts between gas molecules were set against all-electron ΔSCF in PySCF: Cl 2p was, on average over 2 shifts, 0.04 eV (4%) too large; C 1s was, on average over 6 shifts, 0.09 eV (2%) off, mostly too large. In r²SCAN, a cell of twice the area moved six shifts in three clean stacks by up to 0.04 eV (4% of a shift of 1 eV), and a 4 × 4 mesh of k-points by up to 0.01. A shift between two layers includes this model's interface dipole. Its error can only be judged from the band offsets, which have the functional's own error too. In our DFT code's HSE06 its barrier for holes from 4H-SiC into amorphous SiO₂, at its (0001) face, is 0.30 eV (11%) under the median of 4 laboratories' measurements, which span 1.1 eV. Over this study's defects the size checks average 0.02, 0.03 and 0.07 eV at charges 0, ±1 and ±2 (about 9, 3 and 6% of the initial-state changes), though far-reaching forms have none. At ±3 and ±4, where few have one, the correction for the defect's images averages 0.4 eV (25%). No higher charge has one, so those are the least sure. ", "conventions": "A shift is positive where the binding energy is higher, and counts from a layer's mean line in the clean stack: C 1s from that of the 4H-SiC. A mean line is that of the layer's regular inner atoms, with their mean initial state and the mean screening of up to three of them. A shift's initial-state part is that of the core's Kohn–Sham level in the ground state, and its final-state part is the rest, which comes from how the hole is screened. Each binding energy is calculated as a difference from the same line in a gas, and put on an absolute scale by the measured Cl 2p₃/₂ at 207.22 eV in HCl (as given in Jolly, Lawrence Berkeley Laboratory report LBL-2565, 1974, on an old scale that is probably about 0.2 eV low) and C 1s at 290.91 eV in CH₄ (as given in Huang, J. Chem. Theory Comput., 20, 7990, 2024). A shift uses no measured value. The valence edge of 4H-SiC is its bulk's, at the layer's middle in the clean stack, in each functional's own bands, and a crystal's includes spin–orbit coupling. Its distance from this cell's last filled level is our DFT code's, with r²SCAN's for PBEsol. A measurement from the Fermi level is higher by that level's height over the edge. An IAO charge is an atom's charge in our DFT code's intrinsic atomic orbitals, in HSE06, without the hole. Atoms keep their numbers in the clean stack. A depth counts from the plane that divides two layers, which an interface's own atoms can lie on either side of. Interface 1 is the Si face, (0001), of 4H-SiC under SiO₂. Interface 2 is the C face, (000-1), of 4H-SiC under SiO₂. Added atoms follow the last. A change is an atom's binding energy with the defect, less its own in the clean stack. Places in Å count from the defect's centre, with z across the layers.", "mean_lines_of_the_clean_stack": [{"line": "C 1s", "layer": "4H-SiC", "inner_atoms": 60, "of_which_a_hole_counts_in_the_mean": 1, "shift_eV": "the zero", "C 1s binding energy from the valence edge of 4H-SiC, eV": {"HSE06": 281.5, "r²SCAN": 281.8, "PBEsol": 282.25}, "standard_deviation_of_their_initial_state_shifts_in_PBEsol_eV": 0.08, "slope_of_the_layer's_initial_state_shifts_along_z_in_PBEsol_eV_per_nm": -0.07, "part of the line that is screening by the other layers, in the continuum model, eV": 0.04}], "the_same_atoms_in_the_clean_stack": [{"atom": "C169", "place": "0.9 Å into the 4H-SiC from interface 1", "bonds_angstrom": {"H183": 1.092, "C152": 1.638, "C153": 1.638, "C155": 1.641}, "iao_charge": -0.1, "C 1s shift, eV": {"HSE06": 2.77, "r²SCAN": 2.78, "PBEsol": 2.57}, "parts_of_PBEsol's_shift_eV": {"initial_state": 2.16, "final_state": 0.41}}, {"atom": "C153", "place": "1.3 Å into the 4H-SiC from interface 1", "bonds_angstrom": {"C169": 1.638, "Si170": 1.903, "Si138": 1.908, "Si167": 1.927}, "iao_charge": -0.8, "C 1s shift, eV": {"HSE06": 0.64, "r²SCAN": 0.62, "PBEsol": 0.59}, "parts_of_PBEsol's_shift_eV": {"initial_state": 0.47, "final_state": 0.12}}], "with_the_defect": [{"charge": "0", "net_spin_moment_mu_B": 0, "Fermi levels at which our DFT code's HSE06 has it lowest of the charges that stayed at the defect, in eV over the valence edge of 4H-SiC where that layer comes nearest, in a gap of 3.13 eV": [0.0, 3.13], "place": "at interface 1", "new_bonds_angstrom": {"C169–Cl281": 1.79}, "atoms_with_a_hole": [{"atom": "Cl281", "which": "added", "place": "0.9 Å into the amorphous SiO₂ from interface 1", "bonds_angstrom": {"C169": 1.794}, "iao_charge": -0.03, "Cl 2p₃/₂ binding energy from the valence edge of 4H-SiC, eV": {"HSE06": 197.24, "r²SCAN": 197.64, "PBEsol": 197.89}}, {"atom": "C169", "which": "bonded to the added Cl", "place": "0.9 Å into the 4H-SiC from interface 1", "bonds_angstrom": {"C152": 1.628, "C153": 1.635, "C155": 1.638, "Cl281": 1.794}, "iao_charge": 0.09, "C 1s shift, eV": {"HSE06": 4.13, "r²SCAN": 4.09, "PBEsol": 3.87}, "parts_of_PBEsol's_shift_eV": {"initial_state": 3.68, "final_state": 0.19}, "change_eV": {"HSE06": 1.36, "r²SCAN": 1.31, "PBEsol": 1.29}, "parts_of_PBEsol's_change_eV": {"initial_state": 1.52, "final_state": -0.23}}, {"atom": "C153", "which": "2.1 Å from the defect's centre", "place": "1.3 Å into the 4H-SiC from interface 1", "bonds_angstrom": {"C169": 1.635, "Si170": 1.917, "Si138": 1.922, "Si167": 1.943}, "iao_charge": -0.8, "C 1s shift, eV": {"HSE06": 0.8, "r²SCAN": 0.78, "PBEsol": 0.73}, "parts_of_PBEsol's_shift_eV": {"initial_state": 0.66, "final_state": 0.07}, "change_eV": {"HSE06": 0.17, "r²SCAN": 0.16, "PBEsol": 0.14}, "parts_of_PBEsol's_change_eV": {"initial_state": 0.19, "final_state": -0.05}}], "near_atoms_angstrom": {"C169": [-0.01, 0.03, -0.9], "Cl281": [0.0, -0.03, 0.9], "C152": [-0.38, -1.49, -1.32], "C155": [1.52, 0.49, -1.29], "C153": [-1.14, 1.13, -1.32], "Si177": [0.83, -2.87, -0.68], "Si172": [2.95, -0.66, -0.62], "Si166": [-2.13, -2.1, -0.79], "Si167": [-2.94, 0.76, -0.69], "Si173": [2.04, 2.26, -0.76], "Si170": [-0.84, 2.94, -0.76], "O225": [-3.0, 0.5, 0.95], "O233": [1.92, 2.42, 0.86], "O280": [1.88, 0.45, 3.05], "Si137": [-0.42, -1.65, -3.23], "Si140": [1.69, 0.54, -3.21], "Si138": [-1.26, 1.26, -3.23], "O249": [-0.55, 1.64, 3.31], "C124": [0.01, 0.05, -3.88]}, "PBEsol's initial-state changes of the near atoms' lines, with no hole, eV": {"C169 1s": 1.52, "C152 1s": 0.11, "C155 1s": 0.13, "C153 1s": 0.19, "Si177 2p": 0.03, "Si172 2p": 0.06, "Si166 2p": 0.04, "Si167 2p": 0.03, "Si173 2p": 0.04, "Si170 2p": 0.07, "O225 1s": -0.07, "O233 1s": -0.04, "O280 1s": -0.04, "Si137 2p": 0.02, "Si140 2p": 0.04, "Si138 2p": 0.09, "O249 1s": -0.01, "C124 1s": 0.05}}], "agreement_of_the_functionals_on_the_changes": {"margin": 0.1, "all methods": {"on_each_atom's_sign": {"agree": 2, "disagree": 0}, "on_each_pair's_order": {"agree": 1, "disagree": 0}}, "r²SCAN against HSE06": {"on_each_atom's_sign": {"agree": 2, "disagree": 0}, "on_each_pair's_order": {"agree": 1, "disagree": 0}, "mean_difference": -0.03, "mean_absolute_difference_as_percent_of_the_mean_size": 3.9, "mean_absolute_difference_in_changes_between_atoms_as_percent_of_their_mean_size": 3.4}, "PBEsol against HSE06": {"on_each_atom's_sign": {"agree": 2, "disagree": 0}, "on_each_pair's_order": {"agree": 1, "disagree": 0}, "mean_difference": -0.05, "mean_absolute_difference_as_percent_of_the_mean_size": 6.5, "mean_absolute_difference_in_changes_between_atoms_as_percent_of_their_mean_size": 3.4}}, "median minutes for one hole on 32 CPUs, with each functional starting from the last one's orbitals": {"PBEsol": 2.4, "r²SCAN": 2.8, "HSE06": 16.2}, "run_times": ["single points of the ground state in VASP, in PBEsol, then r²SCAN, then HSE06, 2 runs (280 atoms): 1,542 to 1,765 s each on 32 vCPUs (AMD EPYC, Intel Xeon).", "single points with a core hole in VASP, in PBEsol, then r²SCAN, then HSE06, 6 runs (280 atoms): 1,014 to 1,724 s each on 32 vCPUs (AMD EPYC, Intel Xeon)."]}